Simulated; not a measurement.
{"formula": "V2Pt9Al", "space_group": "P4/mmm", "property": "Bader charges", "method": {"name": "r²SCAN, with Bader's analysis of the density", "program": "our DFT code", "known_error": "In our tests on over 100 crystals, our DFT code's and VASP's mean charges of an element differed by 0.01 e in the median, and by about 0.3 e at most, in perchlorates, where our DFT code's match a calculation with all the electrons."}, "notes": ["Sites are numbered by element in the order of the structure's list, and are given only where an element's atoms differ by 0.05 e or more.", "A Bader charge is not an oxidation state: in a salt it's usually smaller, and in an alloy it also counts how the atoms share the space.", "Our own script averages the atoms' charges, and gives any maximum of the density on a bond between two like atoms of a non-metal or metalloid to those atoms.", "Electrons between the atoms, as in an electride, count as an atom's unless the density has a maximum there.", "The values leave out spin–orbit coupling.", "The remaining notes are on the crystal's structure and ground state.", "r²SCAN can give a metal moments that are too large, or that the real one lacks, and can choose the wrong order."], "values": {"mean_charges_e": {"V": 1.43, "Pt": -0.55, "Al": 2.13}, "charges_of_unlike_sites_e": {"Pt1": -0.79, "Pt2": -0.46, "Pt3": -0.46, "Pt4": -0.59}, "mean_basin_volumes_Å3": {"V": 9.1, "Pt": 17.1, "Al": 5.4}}, "structure": {"cell": {"a": 3.886, "c": 11.737}, "sites": [["V", "2g", 0, 0, 0.3303], ["Pt", "1c", 0.5, 0.5, 0], ["Pt", "2e", 0, 0.5, 0.5], ["Pt", "2h", 0.5, 0.5, 0.3337], ["Pt", "4i", 0, 0.5, 0.1683], ["Al", "1a", 0, 0, 0]], "relaxed_in": "r²SCAN", "starting_structure": "a calculated one from the Alexandria database"}, "ground_state": {"method": "r²SCAN", "program": "our DFT code", "energy_above_hull_meV_per_atom": 3, "magnetic_order": "antiferromagnetic"}, "run_times": {"this_property": ["Our DFT code, r²SCAN single point with Bader charges (24 atoms, 324 k-points, spin-polarised): 2.1 min on 16 vCPUs (AMD EPYC)."]}}